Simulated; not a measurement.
{"material": "amorphous SiO₂/largely crystalline HfO₂ with an oxide layer of 75% Zr and 25% La", "family": "dipole layers between amorphous silica and largely crystalline hafnia", "design": {"dopant": "La", "codopant": "Zr", "share": 75}, "added_cations_1e14_per_cm2": {"La": 1.81, "Zr": 5.44}, "method": "Learned potentials made this structure. NEP89 quenched the two films, and PET-MAD relaxed them, and then, with every mass set to 25 u, melted the middle of the stack at 5000 K, held it at 3200 K for 4.5 ps, cooled it to 1400 K in 9 ps and then to 100 K, and relaxed it. r²SCAN at 500 eV (PAW, Γ point, dipole correction) then relaxed it for up to 12 steps, towards 0.12 eV/Å. Atoms tagged 0 stayed where the potentials put them, and those tagged 2 moved as one body. The undoped stacks' and crystalline oxides' values were calculated beforehand in the DFT code, with the same PAW files. A threshold shift is the vacuum step of a blank, which is the same stack with a layer of HfO₂, less this stack's.", "check_against_measurements": "This method missed its check: for six elements, differences between mean shifts were 0.32 V off, where 0.25 was allowed and predicting no change gives 0.44. That supports a large change's direction, and not its size. The other quantities are unchecked. No measured shift was compared for Zr.", "limits": "There is no silicon channel, gate metal or fixed charge, and the layer was put at the interface by hand. The potentials have no explicit long-range electrostatics. PET-MAD's energies favour large dipoles more than r²SCAN's do, so it probably exaggerates differences between layers. The slab's free faces can set its gap. The melt's height is fixed by an assumed volume for each oxide, which the added thickness mostly repeats.", "note": "This is one small glass. Its step scatters from glass to glass by 0.6 to 1.2 V, depending on the layer, so only the mean of many is a prediction. A state's shares are as the DFT code divides it among the atoms, and another division would give other shares.", "zero_of_the_shifts": "The blank only adds HfO₂ to HfO₂, which should shift nothing, yet its vacuum step lies 0.26 ± 0.05 V from that of the stack with no layer, for an unknown cause. So the zero of these shifts is unsure by about that much, and those from the blank were mostly more negative than the measured ones. This layer's mean shift is negative from the blank and positive from the stack with no layer, so the calculation doesn't show which way it moves a threshold.", "threshold_shift_of_all_cells_V": {"mean": -0.254, "standard_error": 0.067, "cells": 128, "mean_from_the_stack_with_no_layer": 0.01}, "r2SCAN": {"vacuum_step_hafnia_less_silica_eV": -2.421, "slab_gap_eV": 3.735, "highest_filled_state_shares": {"Si": 0.04, "O": 0.96, "Hf": 0.0, "Zr": 0.0, "La": 0.0}, "lowest_empty_state_shares": {"Si": 0.0, "O": 0.4, "Hf": 0.6, "Zr": 0.0, "La": 0.0}, "threshold_shift_V": 0.894, "largest_force_left_eV_per_angstrom": 0.275, "dopants": {"La": {"effective_coordination_number": 6.16, "oxygen_bond_angstrom": 2.469, "share_of_its_oxygens_on_Si": 0.31, "share_of_its_oxygens_on_Hf": 0.54}, "Zr": {"effective_coordination_number": 4.88, "oxygen_bond_angstrom": 2.047, "share_of_its_oxygens_on_Si": 0.38, "share_of_its_oxygens_on_Hf": 0.43}}, "Si_O_Si_bridges": 44, "oxygens_on_one_Si": 10, "O_O_bonds": 0}, "structure_from_the_learned_potentials": {"cell_angstrom": [10.5, 10.5, 29.0], "elements": "Si O O O O O O O O O Si O Si O O Si Si Si O O O O Si O O O O O Si O O Si O O O Si Si O O O O O O O O Si O Si O O Si Si Si O Si Si Si Si O O Si O O Si O O O Si O O Si O O O Hf Hf Hf O O Hf Hf O O O O Hf O O O Hf O O Hf O O O Hf O O Hf Hf Hf O Hf O O O O Hf O Hf O O O Hf Hf O O O O Hf O Hf O Hf O O O O Hf O O O O O O O Hf O O O O Hf Hf O O O O O Zr La O O O O Zr O Zr O Zr O O O O Zr Zr La", "tags": "10111111100010110000100100100100111111000100100010111111100011001100011121121111111122221112121212122121122122222111212221212212122211211121122211111111111111111111111", "positions_angstrom": [[6.557, 3.867, 11.39], [1.604, 3.578, 8.522], [9.083, 1.796, 9.165], [6.526, 5.956, 15.005], [6.413, 4.889, 12.645], [8.277, 9.905, 9.943], [9.447, 1.134, 11.508], [5.992, 4.51, 10.017], [4.889, 8.981, 10.447], [5.848, 6.997, 8.884], [1.526, 3.075, 6.988], [8.261, 9.441, 5.257], [9.39, 2.72, 10.454], [1.726, 1.472, 6.923], [0.154, 6.588, 10.59], [1.726, 6.609, 10.904], [8.939, 3.014, 5.903], [4.393, 4.19, 6.93], [9.164, 0.213, 7.38], [5.529, 4.785, 5.872], [4.883, 0.99, 10.458], [5.599, 0.946, 6.086], [9.341, 0.075, 5.763], [2.638, 9.799, 14.237], [7.541, 5.536, 7.442], [2.897, 3.779, 6.325], [2.056, 1.911, 14.814], [0.413, 10.182, 5.501], [8.28, 0.438, 8.701], [2.022, 6.953, 12.458], [4.138, 5.215, 8.163], [7.196, 8.347, 5.889], [2.168, 5.097, 10.518], [8.733, 5.593, 11.926], [0.305, 9.6, 10.158], [3.158, 0.776, 14.42], [1.634, 9.223, 9.353], [5.59, 2.696, 12.042], [1.435, 9.415, 7.741], [3.192, 10.084, 5.853], [8.231, 4.339, 5.2], [0.501, 2.912, 10.883], [5.116, 2.912, 7.626], [6.744, 0.899, 8.416], [8.425, 6.766, 9.56], [7.1, 5.345, 5.882], [7.702, 2.66, 6.927], [7.386, 6.855, 8.385], [2.687, 10.34, 9.865], [7.171, 6.848, 5.202], [1.788, 3.577, 10.157], [5.013, 5.724, 9.454], [4.198, 1.939, 11.586], [7.909, 2.955, 11.323], [4.282, 10.216, 9.671], [9.31, 5.743, 10.444], [9.547, 10.065, 11.003], [1.708, 10.411, 6.484], [7.702, 8.119, 7.419], [9.097, 1.572, 5.112], [5.767, 0.839, 16.122], [6.686, 7.574, 11.627], [4.488, 10.1, 8.082], [6.295, 1.896, 7.224], [2.197, 7.77, 9.811], [3.846, 1.168, 12.969], [5.653, 8.899, 5.907], [4.717, 10.113, 6.472], [10.487, 3.394, 6.414], [3.058, 2.767, 10.832], [5.106, 7.749, 11.437], [4.376, 6.41, 10.781], [4.397, 6.032, 23.888], [8.329, 5.727, 19.294], [1.995, 4.266, 19.622], [5.836, 9.535, 22.362], [10.216, 9.499, 18.178], [5.693, 4.478, 18.389], [0.912, 8.044, 14.738], [4.606, 2.908, 18.151], [2.228, 7.871, 19.827], [10.002, 5.959, 16.663], [5.888, 2.498, 20.172], [8.31, 2.776, 19.473], [1.956, 6.034, 23.837], [0.586, 2.534, 22.356], [9.648, 9.534, 23.888], [4.721, 0.785, 22.07], [4.781, 3.679, 16.177], [6.366, 8.02, 15.812], [6.422, 9.554, 20.068], [9.97, 7.784, 22.074], [9.605, 8.982, 14.42], [4.722, 7.783, 22.075], [6.027, 6.119, 20.331], [9.972, 4.285, 22.072], [10.103, 6.257, 18.576], [1.956, 2.534, 23.83], [1.041, 7.832, 18.202], [8.502, 4.282, 23.465], [5.839, 2.534, 22.366], [7.047, 4.338, 19.83], [9.648, 6.033, 23.888], [7.144, 7.654, 19.598], [0.818, 2.449, 20.25], [4.721, 4.282, 22.074], [1.997, 0.781, 21.874], [6.46, 9.93, 16.252], [0.587, 6.035, 22.362], [1.956, 9.537, 23.835], [3.249, 4.281, 23.462], [7.206, 2.536, 23.844], [7.249, 4.279, 21.881], [6.362, 7.426, 17.76], [10.037, 2.296, 18.576], [7.101, 0.906, 19.624], [7.249, 0.789, 21.881], [0.813, 6.076, 20.263], [7.248, 7.783, 21.88], [4.396, 9.533, 23.886], [3.25, 0.782, 23.46], [9.678, 2.495, 16.671], [5.836, 6.032, 22.364], [6.384, 1.777, 14.957], [3.25, 7.782, 23.463], [7.206, 9.537, 23.835], [2.874, 4.023, 17.678], [1.999, 4.285, 21.876], [3.313, 9.516, 19.506], [8.501, 7.783, 23.464], [9.65, 2.532, 23.885], [9.97, 0.783, 22.07], [9.373, 0.616, 14.282], [9.034, 8.085, 19.048], [4.397, 2.531, 23.888], [3.257, 2.401, 19.572], [3.157, 6.106, 19.363], [2.191, 0.64, 19.807], [7.206, 6.035, 23.837], [0.807, 9.529, 20.254], [9.526, 9.241, 16.403], [1.999, 7.783, 21.88], [0.586, 9.534, 22.36], [8.502, 0.783, 23.464], [5.927, 1.388, 17.718], [8.875, 0.433, 18.85], [2.532, 5.932, 15.352], [4.424, 7.849, 15.677], [4.508, 7.993, 12.902], [6.077, 3.935, 14.517], [7.522, 0.861, 12.933], [9.291, 6.91, 14.128], [4.172, 0.808, 15.75], [4.124, 3.978, 13.811], [0.751, 4.104, 14.523], [0.371, 6.068, 14.968], [0.306, 4.254, 18.565], [2.814, 3.837, 15.179], [9.261, 9.256, 12.353], [7.543, 6.62, 13.116], [0.955, 0.723, 18.203], [9.329, 4.282, 9.766], [7.49, 8.598, 14.223], [8.194, 3.314, 14.184], [9.887, 2.53, 14.776], [2.934, 7.831, 14.115], [4.223, 6.105, 17.31]]}, "structure_after_r2SCAN": {"cell_angstrom": [10.5, 10.5, 29.0], "elements": "Si O O O O O O O O O Si O Si O O Si Si Si O O O O Si O O O O O Si O O Si O O O Si Si O O O O O O O O Si O Si O O Si Si Si O Si Si Si Si O O Si O O Si O O O Si O O Si O O O Hf Hf Hf O O Hf Hf O O O O Hf O O O Hf O O Hf O O O Hf O O Hf Hf Hf O Hf O O O O Hf O Hf O O O Hf Hf O O O O Hf O Hf O Hf O O O O Hf O O O O O O O Hf O O O O Hf Hf O O O O O Zr La O O O O Zr O Zr O Zr O O O O Zr Zr La", "tags": "10111111100010110000100100100100111111000100100010111111100011001100011121121111111122221112121212122121122122222111212221212212122211211121122211111111111111111111111", "positions_angstrom": [[6.664, 4.11, 11.445], [1.604, 3.578, 8.522], [9.127, 1.754, 9.167], [6.102, 5.997, 15.041], [6.025, 4.979, 12.741], [8.197, 9.928, 9.959], [9.352, 1.186, 11.571], [5.9, 4.57, 10.07], [4.87, 9.03, 10.458], [5.848, 6.997, 8.884], [1.526, 3.075, 6.988], [8.261, 9.441, 5.257], [9.347, 2.67, 10.468], [1.726, 1.472, 6.923], [-0.197, 6.41, 11.129], [1.397, 6.604, 11.002], [8.939, 3.014, 5.903], [4.393, 4.19, 6.93], [9.164, 0.213, 7.38], [5.529, 4.785, 5.872], [4.811, 1.045, 10.473], [5.599, 0.946, 6.086], [9.341, 0.075, 5.763], [2.188, 9.944, 13.911], [7.541, 5.536, 7.442], [2.897, 3.779, 6.325], [1.562, 2.017, 14.558], [0.413, 10.182, 5.501], [8.28, 0.438, 8.701], [1.822, 6.988, 12.504], [4.138, 5.215, 8.163], [7.196, 8.347, 5.889], [1.917, 5.168, 10.511], [7.983, 5.3, 11.629], [0.217, 9.776, 10.172], [2.714, 0.91, 14.182], [1.501, 9.258, 9.367], [5.538, 2.814, 12.102], [1.435, 9.415, 7.741], [3.192, 10.084, 5.853], [8.231, 4.339, 5.2], [0.469, 2.883, 10.891], [5.116, 2.912, 7.626], [6.744, 0.899, 8.416], [8.474, 6.788, 9.523], [7.1, 5.345, 5.882], [7.702, 2.66, 6.927], [7.386, 6.855, 8.385], [2.65, 10.267, 9.889], [7.171, 6.848, 5.202], [1.707, 3.622, 10.142], [4.962, 5.762, 9.461], [4.157, 2.092, 11.532], [7.768, 2.89, 11.178], [4.244, 10.248, 9.667], [9.082, 5.64, 10.458], [9.432, 10.126, 11.039], [1.708, 10.411, 6.484], [7.702, 8.119, 7.419], [9.097, 1.572, 5.112], [5.203, 0.964, 16.022], [6.495, 7.578, 11.729], [4.488, 10.1, 8.082], [6.295, 1.896, 7.224], [1.754, 7.73, 9.86], [3.595, 1.359, 12.881], [5.653, 8.899, 5.907], [4.717, 10.113, 6.472], [10.487, 3.394, 6.414], [3.071, 2.938, 10.733], [4.92, 7.79, 11.465], [4.224, 6.493, 10.72], [3.64, 6.202, 23.817], [7.636, 5.908, 19.302], [1.289, 4.44, 19.538], [5.078, 9.705, 22.29], [9.506, 9.662, 18.122], [5.043, 4.593, 18.288], [0.55, 8.162, 14.86], [3.93, 3.025, 18.103], [1.486, 8.032, 19.762], [9.246, 6.198, 16.568], [5.159, 2.661, 20.088], [7.58, 2.943, 19.358], [1.198, 6.204, 23.766], [-0.172, 2.704, 22.285], [8.89, 9.704, 23.817], [3.964, 0.955, 21.999], [4.135, 3.751, 16.107], [5.915, 8.093, 15.785], [5.704, 9.722, 20.014], [9.212, 7.954, 22.002], [9.255, 9.04, 14.376], [3.965, 7.953, 22.004], [5.287, 6.28, 20.253], [9.214, 4.455, 22.001], [9.374, 6.431, 18.492], [1.198, 2.704, 23.758], [0.322, 7.982, 18.14], [7.744, 4.453, 23.394], [5.081, 2.704, 22.295], [6.348, 4.509, 19.759], [8.89, 6.204, 23.817], [6.46, 7.822, 19.58], [0.073, 2.62, 20.173], [3.964, 4.453, 22.003], [1.239, 0.952, 21.803], [5.904, 10.05, 16.024], [-0.171, 6.205, 22.291], [1.198, 9.708, 23.764], [2.492, 4.452, 23.391], [6.449, 2.707, 23.773], [6.492, 4.45, 21.81], [5.754, 7.59, 17.73], [9.322, 2.464, 18.474], [6.384, 1.066, 19.529], [6.491, 0.959, 21.81], [0.072, 6.248, 20.198], [6.491, 7.954, 21.809], [3.639, 9.703, 23.814], [2.492, 0.952, 23.389], [9.118, 2.635, 16.559], [5.078, 6.203, 22.293], [5.916, 1.989, 14.998], [2.493, 7.952, 23.392], [6.448, 9.707, 23.764], [2.245, 4.185, 17.673], [1.242, 4.456, 21.805], [2.568, 9.678, 19.449], [7.743, 7.953, 23.393], [8.892, 2.702, 23.814], [9.212, 0.953, 21.999], [9.086, 0.595, 14.308], [8.332, 8.26, 19.016], [3.639, 2.701, 23.817], [2.545, 2.529, 19.517], [2.433, 6.286, 19.324], [1.456, 0.809, 19.742], [6.449, 6.205, 23.766], [0.063, 9.7, 20.195], [8.905, 9.288, 16.361], [1.241, 7.954, 21.808], [-0.171, 9.704, 22.289], [7.744, 0.953, 23.394], [5.236, 1.454, 17.646], [8.143, 0.606, 18.738], [2.11, 6.015, 15.344], [3.964, 7.949, 15.638], [4.26, 8.093, 12.903], [5.495, 3.982, 14.426], [7.256, 1.095, 12.812], [9.156, 6.827, 13.76], [3.633, 0.911, 15.572], [3.643, 4.101, 13.67], [0.284, 4.244, 14.58], [-0.032, 6.199, 15.067], [-0.38, 4.438, 18.465], [2.327, 3.954, 15.042], [9.109, 9.28, 12.348], [7.232, 6.597, 13.228], [0.242, 0.886, 18.134], [9.314, 4.234, 9.746], [7.244, 8.446, 14.296], [7.953, 3.128, 13.894], [9.605, 2.505, 14.7], [2.582, 7.996, 14.05], [3.624, 6.264, 17.304]]}, "run_times": ["melt and quench of 2 cells with the learned potential PET-MAD, 64 runs (167 atoms): 2,457 to 5,868 s each on 4 vCPUs (AMD EPYC, Intel Xeon).", "r²SCAN relaxation, 128 runs (167 atoms): 83 to 925 s each on 16 vCPUs (AMD EPYC, Intel Xeon).", "HSE06 single point, 4 runs (167 atoms): 431 to 597 s each on 16 vCPUs (AMD EPYC)."]}